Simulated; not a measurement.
{"series": "Water molecules in amorphous In–Ga–Zn oxide (In:Ga:Zn = 1:4:1)", "what_changes": "the site", "about": "These values are gathered from the members' own records, and the series may have further members that aren't given here. A pair of members is compared in the methods that have both. The methods disagree on it if two put it in opposite orders, each by more than any stated margin, and it's otherwise too close to tell if one is within that margin. Signs are counted likewise. A percentage is null where the mean size is within the margin. Agreement between methods doesn't show that they're right.", "quantities": [{"quantity": "the formation energy at charge 0, as two hydroxyls, in eV", "methods_and_checks": ["Plane-wave PAW DFT in our DFT code, in periodic amorphous cells of about 72 metal atoms that a learned potential quenched and r²SCAN relaxed. r²SCAN found the structures, and the hybrids are single points there. DD-PBE0 has 1/ε∞ of exact exchange, and HISS is a double range-separated hybrid. Each site is an O that was chosen beside its cell's widest void. \"HSE06, relaxed\" is no single point, but has each structure converged again in HSE06. At each charge DFT relaxed starting structures about the site. Where a first round of those gave a form of the wanted sort, with an even number of electrons, a learned potential proposed more. The lowest form of that sort was taken, which needn't be the lowest in the cell. Where hops were searched, it then settled, step by step, into any lower minimum that it reaches with its charge kept, either over less than 0.2 eV or, if that minimum is no hop away, by a way no higher than its lowest hop. The film wasn't annealed about it. Only the neutral molecule was searched, whole or split into two hydroxyls. For those, each H in turn was also tried on every O within 6 Å of the chosen one, so they needn't be neighbours. The first starts lay within about 3.5 Å of the chosen O, and were followed wherever they relaxed to. No dispersion correction was added, which would lower a molecule's energy in the film. Its turning and rattling are treated as harmonic vibrations, which is crude in a wide void. A formation energy counts from the free molecule at rest. A site that has no such form, as one that traps nothing, has no value. At 30 sites of ten such defects in three compositions, r²SCAN's search was repeated with up to twice the starts and other random shakes. Of their 55 forms, 51 kept their energy within 0.05 eV. The other four differed by 0.3 to 0.5 eV (20 to 35% of r²SCAN's mean gap), two each way, so a search can miss a lower form. In cells four times as large, relaxed again in r²SCAN at the lower cutoff and with no new search, 55 formation energies moved by 0.13 eV, and 39 levels by 0.12 (root mean squares; both about 9% of that gap). Those of charged added O, of two holes and of two trapped electrons moved by up to 0.5. At the same structures, 16 r²SCAN levels differed in VASP by 0.04 eV, and 47 formation energies by 0.08 (root mean squares; 3 and 6% of that gap). No energy or level of this defect in an amorphous film was compared with a measurement, so those and their trends with composition are unchecked. In crystals, the enthalpies of making Zn(OH)₂, GaOOH and In(OH)₃ from their metals' oxides and water vapour were compared with measured ones, at 298 K and with r²SCAN's harmonic modes. HSE06's were 20% off (0.14 eV for each H₂O; a root mean square), within our bar of 0.2 eV, DD-PBE0's 19%, HISS's 18% and r²SCAN's 6%. HSE06's changes between metals were off by 97% of the measured changes (0.2 eV), which misses our bar of 50%, mostly as it binds GaOOH's water too weakly. The other hybrids' were about as far off, and r²SCAN's by 25%."], "members": [{"member": "cell 1, site 92", "r²SCAN": -0.86, "HSE06": -0.53, "DD-PBE0": -0.56, "HISS": -0.6, "HSE06, relaxed": -0.53}, {"member": "cell 2, site 144", "r²SCAN": -0.73, "HSE06": -0.51, "DD-PBE0": -0.58, "HISS": -0.73, "HSE06, relaxed": -0.51}, {"member": "cell 3, site 74", "r²SCAN": -0.49, "HSE06": -0.14, "DD-PBE0": -0.18, "HISS": -0.21, "HSE06, relaxed": -0.14}, {"member": "cell 4, site 124", "r²SCAN": -1.18, "HSE06": -0.95, "DD-PBE0": -1.01, "HISS": -1.17, "HSE06, relaxed": -0.96}, {"member": "cell 5, site 155", "r²SCAN": -0.54, "HSE06": -0.22, "DD-PBE0": -0.27, "HISS": -0.29, "HSE06, relaxed": -0.23}, {"member": "cell 6, site 122", "r²SCAN": -0.87, "HSE06": -0.51, "DD-PBE0": -0.54, "HISS": -0.57, "HSE06, relaxed": -0.53}, {"member": "cell 7, site 104", "r²SCAN": -0.3, "HSE06": 0.06, "DD-PBE0": 0.05, "HISS": 0.09, "HSE06, relaxed": 0.05}, {"member": "cell 8, site 129", "r²SCAN": -1.25, "HSE06": -0.93, "DD-PBE0": -1.0, "HISS": -1.14, "HSE06, relaxed": -0.92}], "agreement": {"margin": 0.05, "all methods": {"on_each_member's_sign": {"agree": 7, "disagree": 1}, "on_each_pair's_order": {"agree": 23, "disagree": 2, "too_close_to_tell": 3}}, "HSE06 against r²SCAN": {"on_each_member's_sign": {"agree": 7, "disagree": 1}, "on_each_pair's_order": {"agree": 23, "disagree": 0, "too_close_to_tell": 5}, "mean_difference": 0.311, "mean_absolute_difference_as_percent_of_the_mean_size": 40.0, "mean_absolute_difference_in_changes_between_members_as_percent_of_their_mean_size": 15.4}, "DD-PBE0 against r²SCAN": {"on_each_member's_sign": {"agree": 7, "disagree": 0, "too_close_to_tell": 1}, "on_each_pair's_order": {"agree": 23, "disagree": 0, "too_close_to_tell": 5}, "mean_difference": 0.266, "mean_absolute_difference_as_percent_of_the_mean_size": 34.2, "mean_absolute_difference_in_changes_between_members_as_percent_of_their_mean_size": 21.5}, "HISS against r²SCAN": {"on_each_member's_sign": {"agree": 7, "disagree": 1}, "on_each_pair's_order": {"agree": 23, "disagree": 2, "too_close_to_tell": 3}, "mean_difference": 0.2, "mean_absolute_difference_as_percent_of_the_mean_size": 25.7, "mean_absolute_difference_in_changes_between_members_as_percent_of_their_mean_size": 41.9}, "HSE06, relaxed against r²SCAN": {"on_each_member's_sign": {"agree": 7, "disagree": 0, "too_close_to_tell": 1}, "on_each_pair's_order": {"agree": 23, "disagree": 0, "too_close_to_tell": 5}, "mean_difference": 0.306, "mean_absolute_difference_as_percent_of_the_mean_size": 39.4, "mean_absolute_difference_in_changes_between_members_as_percent_of_their_mean_size": 14.7}}}, {"quantity": "the formation energy at charge 0, as a whole molecule, in eV", "methods_and_checks": ["Plane-wave PAW DFT in our DFT code, in periodic amorphous cells of about 72 metal atoms that a learned potential quenched and r²SCAN relaxed. r²SCAN found the structures, and the hybrids are single points there. DD-PBE0 has 1/ε∞ of exact exchange, and HISS is a double range-separated hybrid. Each site is an O that was chosen beside its cell's widest void. \"HSE06, relaxed\" is no single point, but has each structure converged again in HSE06. At each charge DFT relaxed starting structures about the site. Where a first round of those gave a form of the wanted sort, with an even number of electrons, a learned potential proposed more. The lowest form of that sort was taken, which needn't be the lowest in the cell. Where hops were searched, it then settled, step by step, into any lower minimum that it reaches with its charge kept, either over less than 0.2 eV or, if that minimum is no hop away, by a way no higher than its lowest hop. The film wasn't annealed about it. Only the neutral molecule was searched, whole or split into two hydroxyls. For those, each H in turn was also tried on every O within 6 Å of the chosen one, so they needn't be neighbours. The first starts lay within about 3.5 Å of the chosen O, and were followed wherever they relaxed to. No dispersion correction was added, which would lower a molecule's energy in the film. Its turning and rattling are treated as harmonic vibrations, which is crude in a wide void. A formation energy counts from the free molecule at rest. A site that has no such form, as one that traps nothing, has no value. At 30 sites of ten such defects in three compositions, r²SCAN's search was repeated with up to twice the starts and other random shakes. Of their 55 forms, 51 kept their energy within 0.05 eV. The other four differed by 0.3 to 0.5 eV (20 to 35% of r²SCAN's mean gap), two each way, so a search can miss a lower form. In cells four times as large, relaxed again in r²SCAN at the lower cutoff and with no new search, 55 formation energies moved by 0.13 eV, and 39 levels by 0.12 (root mean squares; both about 9% of that gap). Those of charged added O, of two holes and of two trapped electrons moved by up to 0.5. At the same structures, 16 r²SCAN levels differed in VASP by 0.04 eV, and 47 formation energies by 0.08 (root mean squares; 3 and 6% of that gap). No energy or level of this defect in an amorphous film was compared with a measurement, so those and their trends with composition are unchecked. In crystals, the enthalpies of making Zn(OH)₂, GaOOH and In(OH)₃ from their metals' oxides and water vapour were compared with measured ones, at 298 K and with r²SCAN's harmonic modes. HSE06's were 20% off (0.14 eV for each H₂O; a root mean square), within our bar of 0.2 eV, DD-PBE0's 19%, HISS's 18% and r²SCAN's 6%. HSE06's changes between metals were off by 97% of the measured changes (0.2 eV), which misses our bar of 50%, mostly as it binds GaOOH's water too weakly. The other hybrids' were about as far off, and r²SCAN's by 25%."], "members": [{"member": "cell 1, site 92", "r²SCAN": -0.75, "HSE06": -0.39, "DD-PBE0": -0.43, "HISS": -0.49, "HSE06, relaxed": -0.39}, {"member": "cell 2, site 144", "r²SCAN": -0.15, "HSE06": 0.16, "DD-PBE0": 0.13, "HISS": 0.07, "HSE06, relaxed": 0.16}, {"member": "cell 3, site 74", "r²SCAN": -0.43, "HSE06": -0.03, "DD-PBE0": -0.05, "HISS": -0.05, "HSE06, relaxed": -0.03}, {"member": "cell 4, site 124", "r²SCAN": -0.78, "HSE06": -0.5, "DD-PBE0": -0.56, "HISS": -0.7, "HSE06, relaxed": -0.51}, {"member": "cell 5, site 155", "r²SCAN": -0.57, "HSE06": -0.25, "DD-PBE0": -0.29, "HISS": -0.37, "HSE06, relaxed": -0.25}, {"member": "cell 6, site 122", "r²SCAN": -0.59, "HSE06": -0.28, "DD-PBE0": -0.3, "HISS": -0.33, "HSE06, relaxed": -0.28}, {"member": "cell 7, site 104", "r²SCAN": -0.36, "HSE06": -0.01, "DD-PBE0": -0.04, "HISS": -0.05, "HSE06, relaxed": -0.02}, {"member": "cell 8, site 129", "r²SCAN": -0.4, "HSE06": -0.02, "DD-PBE0": -0.04, "HISS": -0.04, "HSE06, relaxed": -0.01}], "agreement": {"margin": 0.05, "all methods": {"on_each_member's_sign": {"agree": 4, "disagree": 1, "too_close_to_tell": 3}, "on_each_pair's_order": {"agree": 23, "disagree": 0, "too_close_to_tell": 5}}, "HSE06 against r²SCAN": {"on_each_member's_sign": {"agree": 4, "disagree": 1, "too_close_to_tell": 3}, "on_each_pair's_order": {"agree": 23, "disagree": 0, "too_close_to_tell": 5}, "mean_difference": 0.339, "mean_absolute_difference_as_percent_of_the_mean_size": 67.2, "mean_absolute_difference_in_changes_between_members_as_percent_of_their_mean_size": 19.4}, "DD-PBE0 against r²SCAN": {"on_each_member's_sign": {"agree": 4, "disagree": 1, "too_close_to_tell": 3}, "on_each_pair's_order": {"agree": 23, "disagree": 0, "too_close_to_tell": 5}, "mean_difference": 0.306, "mean_absolute_difference_as_percent_of_the_mean_size": 60.8, "mean_absolute_difference_in_changes_between_members_as_percent_of_their_mean_size": 23.6}, "HISS against r²SCAN": {"on_each_member's_sign": {"agree": 4, "disagree": 1, "too_close_to_tell": 3}, "on_each_pair's_order": {"agree": 23, "disagree": 0, "too_close_to_tell": 5}, "mean_difference": 0.259, "mean_absolute_difference_as_percent_of_the_mean_size": 51.4, "mean_absolute_difference_in_changes_between_members_as_percent_of_their_mean_size": 44.8}, "HSE06, relaxed against r²SCAN": {"on_each_member's_sign": {"agree": 4, "disagree": 1, "too_close_to_tell": 3}, "on_each_pair's_order": {"agree": 23, "disagree": 0, "too_close_to_tell": 5}, "mean_difference": 0.337, "mean_absolute_difference_as_percent_of_the_mean_size": 67.0, "mean_absolute_difference_in_changes_between_members_as_percent_of_their_mean_size": 20.9}}}, {"quantity": "the energy of the lowest two hydroxyls over the lowest whole molecule's, in eV", "methods_and_checks": ["Plane-wave PAW DFT in our DFT code, in periodic amorphous cells of about 72 metal atoms that a learned potential quenched and r²SCAN relaxed. r²SCAN found the structures, and the hybrids are single points there. DD-PBE0 has 1/ε∞ of exact exchange, and HISS is a double range-separated hybrid. Each site is an O that was chosen beside its cell's widest void. \"HSE06, relaxed\" is no single point, but has each structure converged again in HSE06. At each charge DFT relaxed starting structures about the site. Where a first round of those gave a form of the wanted sort, with an even number of electrons, a learned potential proposed more. The lowest form of that sort was taken, which needn't be the lowest in the cell. Where hops were searched, it then settled, step by step, into any lower minimum that it reaches with its charge kept, either over less than 0.2 eV or, if that minimum is no hop away, by a way no higher than its lowest hop. The film wasn't annealed about it. Only the neutral molecule was searched, whole or split into two hydroxyls. For those, each H in turn was also tried on every O within 6 Å of the chosen one, so they needn't be neighbours. The first starts lay within about 3.5 Å of the chosen O, and were followed wherever they relaxed to. No dispersion correction was added, which would lower a molecule's energy in the film. Its turning and rattling are treated as harmonic vibrations, which is crude in a wide void. A formation energy counts from the free molecule at rest. A site that has no such form, as one that traps nothing, has no value. At 30 sites of ten such defects in three compositions, r²SCAN's search was repeated with up to twice the starts and other random shakes. Of their 55 forms, 51 kept their energy within 0.05 eV. The other four differed by 0.3 to 0.5 eV (20 to 35% of r²SCAN's mean gap), two each way, so a search can miss a lower form. In cells four times as large, relaxed again in r²SCAN at the lower cutoff and with no new search, 55 formation energies moved by 0.13 eV, and 39 levels by 0.12 (root mean squares; both about 9% of that gap). Those of charged added O, of two holes and of two trapped electrons moved by up to 0.5. At the same structures, 16 r²SCAN levels differed in VASP by 0.04 eV, and 47 formation energies by 0.08 (root mean squares; 3 and 6% of that gap). No energy or level of this defect in an amorphous film was compared with a measurement, so those and their trends with composition are unchecked. In crystals, the enthalpies of making Zn(OH)₂, GaOOH and In(OH)₃ from their metals' oxides and water vapour were compared with measured ones, at 298 K and with r²SCAN's harmonic modes. HSE06's were 20% off (0.14 eV for each H₂O; a root mean square), within our bar of 0.2 eV, DD-PBE0's 19%, HISS's 18% and r²SCAN's 6%. HSE06's changes between metals were off by 97% of the measured changes (0.2 eV), which misses our bar of 50%, mostly as it binds GaOOH's water too weakly. The other hybrids' were about as far off, and r²SCAN's by 25%."], "members": [{"member": "cell 1, site 92", "r²SCAN": -0.11, "HSE06": -0.13, "DD-PBE0": -0.13, "HISS": -0.11, "HSE06, relaxed": -0.13}, {"member": "cell 2, site 144", "r²SCAN": -0.57, "HSE06": -0.67, "DD-PBE0": -0.71, "HISS": -0.8, "HSE06, relaxed": -0.67}, {"member": "cell 3, site 74", "r²SCAN": -0.07, "HSE06": -0.12, "DD-PBE0": -0.14, "HISS": -0.17, "HSE06, relaxed": -0.11}, {"member": "cell 4, site 124", "r²SCAN": -0.41, "HSE06": -0.45, "DD-PBE0": -0.45, "HISS": -0.47, "HSE06, relaxed": -0.45}, {"member": "cell 5, site 155", "r²SCAN": 0.04, "HSE06": 0.03, "DD-PBE0": 0.02, "HISS": 0.08, "HSE06, relaxed": 0.02}, {"member": "cell 6, site 122", "r²SCAN": -0.28, "HSE06": -0.23, "DD-PBE0": -0.24, "HISS": -0.24, "HSE06, relaxed": -0.24}, {"member": "cell 7, site 104", "r²SCAN": 0.06, "HSE06": 0.07, "DD-PBE0": 0.09, "HISS": 0.14, "HSE06, relaxed": 0.07}, {"member": "cell 8, site 129", "r²SCAN": -0.85, "HSE06": -0.91, "DD-PBE0": -0.96, "HISS": -1.1, "HSE06, relaxed": -0.91}], "agreement": {"margin": 0.05, "all methods": {"on_each_member's_sign": {"agree": 7, "disagree": 0, "too_close_to_tell": 1}, "on_each_pair's_order": {"agree": 26, "disagree": 0, "too_close_to_tell": 2}}, "HSE06 against r²SCAN": {"on_each_member's_sign": {"agree": 7, "disagree": 0, "too_close_to_tell": 1}, "on_each_pair's_order": {"agree": 26, "disagree": 0, "too_close_to_tell": 2}, "mean_difference": -0.0275, "mean_absolute_difference_as_percent_of_the_mean_size": 14.2, "mean_absolute_difference_in_changes_between_members_as_percent_of_their_mean_size": 14.5}, "DD-PBE0 against r²SCAN": {"on_each_member's_sign": {"agree": 7, "disagree": 0, "too_close_to_tell": 1}, "on_each_pair's_order": {"agree": 26, "disagree": 0, "too_close_to_tell": 2}, "mean_difference": -0.0413, "mean_absolute_difference_as_percent_of_the_mean_size": 19.7, "mean_absolute_difference_in_changes_between_members_as_percent_of_their_mean_size": 20.1}, "HISS against r²SCAN": {"on_each_member's_sign": {"agree": 7, "disagree": 0, "too_close_to_tell": 1}, "on_each_pair's_order": {"agree": 26, "disagree": 0, "too_close_to_tell": 2}, "mean_difference": -0.06, "mean_absolute_difference_as_percent_of_the_mean_size": 33.5, "mean_absolute_difference_in_changes_between_members_as_percent_of_their_mean_size": 39.0}, "HSE06, relaxed against r²SCAN": {"on_each_member's_sign": {"agree": 7, "disagree": 0, "too_close_to_tell": 1}, "on_each_pair's_order": {"agree": 26, "disagree": 0, "too_close_to_tell": 2}, "mean_difference": -0.0288, "mean_absolute_difference_as_percent_of_the_mean_size": 13.8, "mean_absolute_difference_in_changes_between_members_as_percent_of_their_mean_size": 13.3}}}]}